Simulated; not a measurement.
{"property": "how strain changes a hop's barrier", "host": "fcc Cu", "formula": "Cu", "defect": "an interstitial C", "symbol": "C_i", "method": "Plane-wave PAW DFT, in a supercell of 108 sites with 4×4×4 k-points, Methfessel–Paxton smearing of 0.2 eV and the defect's own symmetry, at 0 K and without vibrations, dispersion or spin–orbit coupling. The starts are the lowest form and the highest saddle of the lowest path for long-range travel that a search with elastic bands had found in r²SCAN, without strain and with an older build. PBEsol relaxed the atoms to 0.005 eV/Å without strain, and to 0.01 at each strain of the series. The saddle, to twice those forces, came from a minimum-mode search on 2×2×2 k-points that tested its curvature and order once but not its ends, and was mostly followed by relaxations across that mode and our own Newton steps along it. r²SCAN and RPBE each moved the atoms again, without strain. Each method has its own lattice and elastic constants, and its cutoff's middle is 390 eV in PBEsol, 450 eV in r²SCAN and 390 eV in RPBE. Each relaxed cell was searched for lower electronic states of that symmetry. A strained one starts from the unstrained structure and magnetic order, so another form may come lower under strain. Dipoles come from the stress less the perfect supercell's, averaged over the defect's own symmetry.", "known_error": "This kind missed its check against measurements. The main methods missed five measured migration volumes, all small and four of them in metals, by 93% of their mean size on average, and one in its sign. PBEsol came within 15% on average of ten activation volumes of diffusion in Cu, Ag, Au and Al, but those are mostly the vacancy's formation. Five interstitials' anisotropies at rest in bcc metals came within 4% on average, though four were measured only as one range. No compound or saddle's anisotropy was checked. The k-mesh suits the barrier and the migration volume, in which its error mostly cancels, but is coarse for each state's own relaxation volume and dipole. ", "definitions": "Strain and stress are positive in tension. The conventional cell's a lies along x and its b in the plane of x and y, and tensors are listed as xx, yy, zz, yz, xz and xy. The elastic dipole is minus the formation energy's slope in the strain, with the atoms' chemical potentials fixed. The relaxation volume is that energy's slope in the pressure, where 1 Å³ is 6.24 meV/GPa. It's the crystal's change of volume at a fixed number of sites. An atom's listed neighbours are only its nearest, and may leave out bonds that are over about a tenth longer. The barrier is the saddle's energy over the lowest form's, which needn't lie beside it, and leaves out the defect's formation. The migration dipole is the saddle's less the mean over the lowest form's orientations, and a positive migration volume means that pressure raises the barrier. Under biaxial strain the crystal is a film on the named plane with a free face, and under uniaxial stress a bar along the named direction with free sides, both by linear elasticity. Slopes are for the printed orientation under each equivalent plane or direction. The series takes at each sign the one that lowers the energy most, as if the defect could turn, and does so for the form and the saddle separately, so it gives the easiest copy of this hop, which needn't be enough for long-range travel. The barrier's slopes hold only while a strain splits the lowest form's orientations by less than kT.", "notes": [], "host_crystal": {"space_group": "Fm-3m", "a_b_c_Å": {"PBEsol": [3.563, 3.563, 3.563], "r²SCAN": [3.576, 3.576, 3.576], "RPBE": [3.673, 3.673, 3.673]}, "volume_per_atom_Å3": {"PBEsol": 11.31, "r²SCAN": 11.43, "RPBE": 12.39}, "bulk_modulus_GPa": {"PBEsol": 168, "r²SCAN": 163, "RPBE": 124}, "elastic_constants_in_PBEsol_GPa": {"C11": 210, "C12": 148, "C44": 93}}, "lowest_form": {"structure_in_PBEsol": {"point_group_within_0.04_Å": "m-3m", "in_words": "One C lies between the sites, with 6 Cu at 1.90 Å.", "nearest_atoms_Å": ["C 0.00 0.00 0.00", "Cu -1.90 0.00 0.00", "Cu 0.00 1.90 0.00", "Cu 0.00 0.00 1.90", "Cu 0.00 0.00 -1.90", "Cu 0.00 -1.90 0.00", "Cu 1.90 0.00 0.00"]}, "Bader_charges_and_volumes_in_PBEsol": "C -0.89 e and 7.8 Å³", "elastic_dipole_eV": {"PBEsol": [9.3, 9.3, 9.3, 0.0, 0.0, 0.0], "r²SCAN": [9.5, 9.5, 9.5, 0.0, 0.0, 0.0], "RPBE": [7.4, 7.4, 7.4, 0.0, 0.0, 0.0]}, "relaxation_volume_Å3": {"PBEsol": 8.9, "r²SCAN": 9.4, "RPBE": 9.6}}, "saddle": {"structure_in_PBEsol": {"point_group_within_0.04_Å": "mmm", "in_words": "One C lies between the sites, with 2 Cu at 1.77 Å and 4 Cu at 2.06 Å. The host's other largest moves are Cu by 0.52 Å and Cu by 0.52 Å.", "nearest_atoms_Å": ["C 0.00 0.00 0.00", "Cu -1.25 1.25 0.00", "Cu 1.25 -1.25 0.00", "Cu -0.87 -0.87 1.66", "Cu -0.87 -0.87 -1.66", "Cu 0.87 0.87 -1.66", "Cu 0.87 0.87 1.66"]}, "Bader_charges_and_volumes_in_PBEsol": "C -0.83 e and 8.3 Å³", "elastic_dipole_eV": {"PBEsol": [13.5, 13.5, 6.7, 0.0, 0.0, -8.5], "r²SCAN": [13.5, 13.5, 6.8, 0.0, 0.0, -8.3], "RPBE": [11.3, 11.3, 4.8, 0.0, 0.0, -7.2]}, "relaxation_volume_Å3": {"PBEsol": 10.7, "r²SCAN": 11.1, "RPBE": 11.8}}, "hop": {"largest_moves_between_its_ends": "C by (1.8, 1.8, 0.0) Å", "barrier_eV": {"PBEsol": 1.17, "r²SCAN": 1.14, "RPBE": 1.05}, "migration_dipole_eV": {"PBEsol": [4.2, 4.2, -2.6, 0.0, 0.0, -8.5], "r²SCAN": [4.0, 4.0, -2.7, 0.0, 0.0, -8.3], "RPBE": [3.9, 3.9, -2.7, 0.0, 0.0, -7.2]}, "migration_volume_Å3": {"PBEsol": 1.8, "r²SCAN": 1.7, "RPBE": 2.2}, "slopes_of_the_barrier": {"meV_per_%_of_biaxial_strain": {"(1 1 1), (1 1 -1)": {"PBEsol": -121, "r²SCAN": -117, "RPBE": -103}, "(1 -1 -1), (1 -1 1)": {"PBEsol": 73, "r²SCAN": 72, "RPBE": 59}}, "meV_per_%_of_strain_under_uniaxial_stress": {"[1 0 0], [0 1 0]": {"PBEsol": -35, "r²SCAN": -35, "RPBE": -34}, "[0 0 1]": {"PBEsol": 61, "r²SCAN": 61, "RPBE": 58}}}, "classical_rates_with_an_assumed_prefactor_of_1e13_per_s": {"at_400_°C": {"log10_of_hops_per_s": {"PBEsol": 4.2, "r²SCAN": 4.5, "RPBE": 5.1}, "factor_at_1_GPa_of_pressure": {"PBEsol": 0.82, "r²SCAN": 0.83, "RPBE": 0.79}, "range_of_the_methods_in_decades": 0.9}}}, "agreement_of_the_methods": "Each of the defect's volumes and slopes has 3 methods. Of the 7 that aren't close to zero, they agree on every sign, and their range is a median 9% of the largest size.", "series_in_PBEsol": {"hydrostatic_pressure": {"volume_change_%": [-1.5, 0.0, 1.5], "pressure_GPa": [2.62, 0.0, -2.42], "lowest_form": {"mean_distance_from_C_to_its_6_nearest_Cu_Å": [1.889, 1.896, 1.902]}, "saddle": {"mean_distance_from_C_to_its_2_nearest_Cu_Å": [1.766, 1.773, 1.78]}, "barrier_eV": [1.201, 1.172, 1.144]}, "biaxial_strain_on_(1 1 1)_unless_another_is_named": {"strain_%": [-2.0, -1.0, 0.0, 1.0, 2.0], "stress_GPa": [-7.39, -3.45, 0.0, 3.0, 5.59], "volume_change_per_unit_strain": 1.28, "lowest_form": {"mean_distance_from_C_to_its_6_nearest_Cu_Å": [1.886, 1.891, 1.896, 1.902, 1.908]}, "saddle": {"plane": ["(1 -1 -1)", "(1 -1 -1)", null, "(1 1 1)", "(1 1 1)"], "mean_distance_from_C_to_its_2_nearest_Cu_Å": [1.775, 1.773, 1.773, 1.784, 1.794]}, "barrier_eV": [1.0, 1.093, 1.172, 1.059, 0.96]}, "uniaxial_stress_along_[1 0 0]_unless_another_is_named": {"strain_%": [-1.0, 0.0, 1.0], "stress_GPa": [-0.84, 0.0, 0.92], "volume_change_per_unit_strain": 0.17, "lowest_form": {"mean_distance_from_C_to_its_6_nearest_Cu_Å": [1.895, 1.896, 1.897]}, "saddle": {"direction": ["[0 0 1]", null, "[1 0 0]"], "mean_distance_from_C_to_its_2_nearest_Cu_Å": [1.775, 1.773, 1.775]}, "barrier_eV": [1.113, 1.172, 1.139]}}, "run_times": ["PBEsol relaxation and search for lower states of the perfect supercell, in the DFT code (108 atoms): 77 s on 16 vCPUs (AMD EPYC).", "PBEsol relaxation and search for lower states, in the DFT code (109 atoms): 108 s on 16 vCPUs (AMD EPYC).", "PBEsol relaxations and searches for lower states under strain of the perfect supercell, in the DFT code, 5 runs (108 atoms): 120 to 403 s each on 16 vCPUs (AMD EPYC).", "PBEsol relaxations and searches for lower states under strain, in the DFT code, 3 runs (109 atoms): 268 to 498 s each on 16 vCPUs (AMD EPYC).", "PBEsol saddle search, in the DFT code (109 atoms): 459 s on 16 vCPUs (AMD EPYC).", "PBEsol saddle search and search for lower states, in the DFT code (109 atoms): 211 s on 16 vCPUs (AMD EPYC).", "PBEsol saddle searches and searches for lower states under strain, in the DFT code, 3 runs (109 atoms): 368 to 1,264 s each on 16 vCPUs (AMD EPYC).", "r²SCAN relaxation and search for lower states of the perfect supercell, in the DFT code (108 atoms): 148 s on 16 vCPUs (AMD EPYC).", "r²SCAN relaxation and search for lower states, in the DFT code (109 atoms): 159 s on 16 vCPUs (AMD EPYC).", "r²SCAN saddle search and search for lower states, in the DFT code (109 atoms): 239 s on 16 vCPUs (AMD EPYC).", "RPBE relaxation and search for lower states of the perfect supercell, in the DFT code (108 atoms): 75 s on 16 vCPUs (AMD EPYC).", "RPBE relaxation and search for lower states, in the DFT code (109 atoms): 145 s on 16 vCPUs (AMD EPYC).", "RPBE saddle search and search for lower states, in the DFT code (109 atoms): 313 s on 16 vCPUs (AMD EPYC)."]}